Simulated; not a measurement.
{"film": "amorphous Ga–Zn oxide (Ga:Zn = 1:5)", "defect": "one H in an oxygen vacancy", "method": "Plane-wave PAW DFT in VASP 6.6.1, with the potentials In_d, Ga_d_GW, Zn, O and H, at 450 eV, in a periodic amorphous cell of about 72 metal atoms, made self-consistent at the one k-point (¼, ¼, ¼). Each run begins with a rough one in PBEsol, which in a charged cell gives a BRMIX warning, as it starts from neutral atoms. Every run is a single point at a structure that r²SCAN relaxed in our DFT code, in a cell that a learned potential had quenched. A defect's structure is a minimum from a search about one site. It needn't be the lowest there, nor its charge the stable one. The cell has one defect for about 100 O, and a uniform background cancels any charge. Its O are matched to the perfect film's by the least movement, which also names any vacant site, and a distance from the defect is from the nearest of that site and its H. r²SCAN and LAK are meta-GGAs, and HSE06 is a screened hybrid. A shift is a core electron's binding energy, as XPS sees it, less its element's mean in the perfect cell. An initial-state shift has no hole, and is that of the depth of r²SCAN's 1s level, for the metals too. A shift with the hole comes from the cost in total energy of taking an electron from one atom's O 1s, In 3d, Ga 2p or Zn 2p shell and out of the cell, while the valence electrons relax, without spin, and the atoms and the other core electrons are held. That cost less the 1s level's depth is set against its mean over eight O, or two atoms of that metal, drawn at random from the perfect cell, and the difference is added to the initial-state shift. A defect's cell is aligned with the perfect one on the levels of the half of the atoms that lie furthest from the defect. The atoms described are any hydroxyl's O, the nearest metal to any H on metal and, where electrons are trapped, the nearby metal or pair of metals whose spheres gain most s electrons in r²SCAN. Beside an H, those must also match the metals that hold the electrons in our DFT code. If that leaves no O or no metal, the most changed one is added, which is that within 4 Å whose 1s level the defect moves most, up or down. In, Ga and Zn count as bonded to O within 2.65, 2.35 and 2.5 Å, and to H within 2.45, 2.2 and 2.25, and H to O within 1.3.", "film's_making": "The film is modelled by 7 cubic, periodic and stoichiometric cells of 150 atoms, with no surface and no hydrogen of their own. A learned potential cooled each from a melt, at 30 K/ps from 1,900 to 700 K, at no pressure. Most compositions were cooled more slowly, but those like this one then tend to crystallise. 1 more of this film's cells was dropped for beginning to crystallise. r²SCAN relaxed the cells to zero pressure, though a cube keeps a shear stress of about 1 GPa, and aged them: it put a vacancy (neutral, and +2) or a proton at each O, or a hydride beside each metal atom, relaxed, undid that and relaxed again, and kept any form that was over 0.04 eV lower with no O–O or metal–metal bond. A wider search can still find lower ones. A sputtered or ALD film isn't made so, and its structure may differ.", "known_errors": "An initial-state shift can have the wrong sign beside a defect: in our first 450 or so defects, r²SCAN's hole added 0.4 to 1.0 eV at a hydroxyl, and took 0.3 to 1.0 eV from a metal with trapped electrons, 0.2 ± 0.1 from a hydride's metal and 0.1 ± 0.2 from an O beside a vacancy. Beside a charged defect that was alone, with no free carriers, the shifts would be roughly 0.2 eV higher for each positive charge and lower for each negative one, which can be 100% of them, and that isn't added. The few drawn atoms leave the zero of the shifts with a hole unsure by about 0.04 eV, or 8% of a shift of 0.5 eV. In five defects' cells, a cutoff of 600 eV or four k-points moved r²SCAN's shifts by at most 0.01 eV, or 2% of their mean size. Between gases, such shifts were within about 5% of those of PySCF with all electrons, though each metal had only two or three gases. No larger cell was tried, and no second code has repeated a film.", "lab_check": "Against hydroxyls' measured O 1s shifts in eight crystalline hydroxides and oxyhydroxides, r²SCAN's were 14% (0.16 eV) off on average, mostly too small, which passes our bar of 25%. LAK's and HSE06's were 12% off. In amorphous InGaZnO₄, ZnGa₂O₄ and ZnAl₂O₄, seven separations of O 1s from a metal's line, less the same in that metal's own oxide, were 92% (0.23 eV) off in r²SCAN, which misses that bar, though the sources themselves scatter by 0.1 to 0.3 eV. The shifts of metal–metal bonds in GaSe and InSe had the right sign and were 33% too small, but are too few for a test. No shift at a vacancy or a hydride was checked.", "series": "XPS shifts: single H atoms in oxygen vacancies in amorphous Ga–Zn oxide (Ga:Zn = 1:5)", "cell": {"name": "cell 3, site 84", "atoms_with_no_defect": "Ga12 Zn60 O78", "side_Å": 12.41, "film's_density_g/cm³": 5.27}, "charge": "+1", "hydrogen_is": "H on metal", "metals_about_the_vacant_site_in_the_perfect_film": "Ga2Zn", "atoms_within_4_Å_of_the_defect_or_described_below,_by_their_numbers_in_this_cell,_xyz_in_Å": "the vacant site: -0.12 -0.02 0.07; H 149: 0.00 0.00 0.00; Ga 4: 0.27 -0.54 -1.51; Zn 31: 1.32 1.08 0.81; O 132: 0.73 1.00 -2.45; O 106: 0.54 0.73 2.63; O 108: 1.56 -1.86 -1.42; O 94: -1.21 -1.63 2.12; Ga 9: -2.54 -0.57 1.48; O 90: 2.86 -0.12 0.48; O 112: -1.25 -0.97 -2.46; O 114: -3.05 -0.22 -0.26; Zn 59: 2.16 -2.01 0.49; O 91: -2.41 1.27 1.82; O 86: 1.21 2.92 0.21; Zn 54: 0.53 2.87 -1.62; Ga 3: 0.36 -1.15 3.23; Ga 5: -2.97 -0.49 -2.08; Zn 24: -3.32 1.65 0.06; O 142: 2.03 -1.61 2.59; Zn 20: -1.12 1.48 3.32; Zn 42: -1.14 1.35 -3.52", "atoms": [{"line": "O 1s of atom 91", "is": "the most changed O within 4 Å", "neighbours_(and_how_many_O_each_metal_has)": "Ga at 1.87 Å (4 O), Zn at 1.99 Å (4 O), Zn at 2.01 Å (3 O), Zn at 2.05 Å (5 O)", "from_the_defect_Å": 3.15, "in_the_perfect_film": "Ga at 1.84 Å (4 O), Zn at 1.94 Å (4 O), Zn at 2.08 Å (5 O), Zn at 2.32 Å (5 O)", "moved_from_there_Å": 0.11, "initial-state_shift_in_r²SCAN_eV": 0.36, "of_which_the_change_from_the_perfect_film_eV": 0.81, "shift_with_the_hole_eV": {"r²SCAN": 0.39, "LAK": 0.38, "HSE06": 0.42}}, {"line": "Ga 2p of atom 4", "is": "the nearest metal to an H on metal", "neighbours": "O at 1.84, 1.85 and 1.86 Å; H at 1.62 Å; nearest metal Zn at 3.01 Å", "from_the_defect_Å": 1.62, "in_the_perfect_film": "O at 1.82, 1.84, 1.84 and 1.85 Å; nearest metal Zn at 3.05 Å", "moved_from_there_Å": 0.14, "initial-state_shift_in_r²SCAN_eV": 0.61, "of_which_the_change_from_the_perfect_film_eV": 0.44, "shift_with_the_hole_eV": {"r²SCAN": 0.46, "LAK": 0.44, "HSE06": 0.47}}], "other_atoms_within_4_Å": {"columns": "the atom (and its neighbours), its distance from the defect in Å, its initial-state shift in r²SCAN, and the change in that from the perfect film, in eV", "rows": ["Zn 31 (3 O and 1 H, was 4 O) 1.89 0.90 0.70", "O 132 (GaZn3) 2.74 0.46 0.07", "O 106 (GaZn3) 2.75 0.59 0.17", "O 108 (GaZn3) 2.82 0.60 0.00", "O 94 (Ga3) 2.82 0.78 0.44", "Ga 9 (4 O) 2.86 0.71 0.69", "O 90 (Zn4) 2.90 0.23 0.08", "O 112 (Ga2Zn, was Ga2Zn2) 2.92 0.55 0.09", "O 114 (Ga2Zn) 2.95 0.67 0.35", "Zn 59 (4 O) 2.99 0.56 0.13", "O 86 (Zn4) 3.16 0.43 0.13", "Zn 54 (4 O) 3.34 0.18 0.05", "Ga 3 (5 O, was 4 O) 3.39 0.23 0.20", "Ga 5 (4 O) 3.60 0.27 0.13", "Zn 24 (3 O, was 5 O) 3.60 0.99 0.71", "O 142 (GaZn3) 3.66 0.14 0.05", "Zn 20 (4 O) 3.72 0.46 0.23", "Zn 42 (4 O, was 5 O) 3.94 -0.01 0.12"]}, "initial-state_shifts_in_r²SCAN_of_the_cell's_77_O": {"mean_change_from_the_perfect_film_of_the_10_within_4_Å_eV": 0.22, "greatest_eV": {"here": 0.88, "at_the_same_sites_in_the_perfect_film": 0.77}, "number_over_+0.8_eV": {"here": 1, "at_the_same_sites_in_the_perfect_film": 0}}, "rough_addition_to_the_shifts_beside_the_defect_if_it_were_alone,_with_no_background_or_free_carriers,_as_a_point_charge_in_the_film's_calculated_static_permittivity_eV": 0.24, "mean_seconds_for_one_hole_on_16_vCPUs,_with_the_last_two_starting_from_r²SCAN's_orbitals": {"the start in PBEsol": 190, "r²SCAN": 238, "LAK": 384, "HSE06": 2357}, "run_times": ["r²SCAN ground state, with core levels and field gradients, in VASP, 2 runs (150 atoms): 329 to 617 s each on 16 vCPUs (AMD EPYC).", "single points with a core hole in r²SCAN, then LAK, then HSE06, in VASP, 2 runs (150 atoms): 2,883 to 3,457 s each on 16 vCPUs (AMD EPYC).", "LAK ground state, with core levels and field gradients, in VASP (150 atoms): 596 s on 16 vCPUs (AMD EPYC).", "HSE06 ground state, with core levels and field gradients, in VASP (150 atoms): 2,201 s on 16 vCPUs (AMD EPYC)."]}